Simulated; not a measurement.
{"formula": "FeTiO3", "space_group": "R-3", "property": "the elastic constants, and the bulk, shear and Young's moduli", "method": {"name": "small strains, starting from the crystal as relaxed in AM05", "program": "VASP 6.6.1", "run_in": "AM05", "as_run": ["VASP strained the relaxed crystal, in AM05."], "in_general": "The cell is strained slightly along each independent direction, its atoms are relaxed, and the elastic constants are read from the stresses, in the ground state's own method and magnetic order. The moduli are Hill's means for a dense polycrystal at 0 K. They say how a perfect crystal gives at first, and nothing of when it yields or breaks. Our DFT code, VASP or ABINIT gives the forces and stresses, and our own scripts fit the constants to them. Outside our DFT code they also relax the atoms, and they correct VASP's stress for its cutoff.", "caveats": ["The ground state's runs didn't search the filling of the open d or f shell, so a state of lower energy, perhaps with a gap, may have been missed."]}, "notes": ["VASP strained the relaxed crystal, in AM05."], "structure": {"cell": {"a": 5.02, "c": 13.898}, "sites": [["Fe", "6c", 0, 0, 0.1494], ["Ti", "6c", 0, 0, 0.3519], ["O", "18f", 0.017, 0.3639, 0.92]], "relaxed_in": "AM05", "starting_structure": "a measured one from the Crystallography Open Database"}, "values": {"bulk_modulus_in_GPa": 197, "shear_modulus_in_GPa": 66, "Young's_modulus_in_GPa": 178}, "notes_on_the_results": {"notes": ["Elastic constants in GPa (atoms relaxed under strains of about 2%, x along a and y in the plane of a and b): C₁₁ = 324, C₁₂ = 170, C₁₃ = 134, C₃₃ = 268, C₄₄ = 50.3, C₁₄ = −3.3, C₁₅ = 1.5.", "A polycrystal, by Hill's mean: bulk modulus 197 GPa, shear modulus 65.8 GPa, Young's modulus 178 GPa, Poisson's ratio 0.35."]}, "run_times": {"this_calculation": ["The learned potential PET-OMat, finite-difference Hessian to precondition DFT's relaxation, 5 runs (10 atoms): 9 to 10 s each on 4 vCPUs (AMD EPYC), summing to 47 s.", "VASP, AM05 relaxation in a fixed cell for the elastic constants, 5 runs (10 atoms, 12×12×12 k-mesh, spin-polarised): from 25 min (4 steps) to 5.5 h (6 steps) on 16 vCPUs, summing to 19 h.", "Together these used 301 vCPU-hours."]}}